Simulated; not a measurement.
{"fragment": "AlH3(N(CH3)3)", "formula": "AlC3H12N", "covered_by": "acac*, 5 in the cell, or 2.5 a nm²", "abbreviations": {"acac": "acetylacetonate, C5H7O2"}, "face": "Al₃Sc(111)", "about": "Part of a network of reactions for the thermal atomic layer deposition of Al3Sc on itself. The slab was cut from the crystal at rev-vdW-DF2's lattice (a = 4.094 Å), and is 7.3 Å thick, with its lowest 50% of atoms held and Al and Sc outermost. In rev-vdW-DF2 it had the lowest surface energy of 9 endings of 5 low-index faces that aren't polar, each in its smallest cell, at chemical potentials midway between those of the film's equilibria with its two neighbouring solids. In rev-vdW-DF2's tests of this slab with Cl, CO and an adatom, a finer k-mesh than the energies' moved an energy of adsorption by up to 0.03 eV (2.3%), a wider cell (where the site was the same) by 0.04 eV (2.8%), and more held layers by 0.11 eV (7.6%), where the percentages are of those energies' mean size.", "method": "Plane-wave PAW DFT in our DFT code. rev-vdW-DF2 made the structures and vibrations, from starts that learned potentials proposed, and r²SCAN+rVV10, optB88-vdW and RPBE are single points on those structures. optB88-vdW is close kin to rev-vdW-DF2, so their agreement shows little. RPBE has no dispersion, so it binds large fragments too weakly, to the slab and to each other. A star marks what is adsorbed. Energies are electronic, with no zero-point energy unless they say so. PET-MAD ran with D3 dispersion. The slab is Al84Sc28, with its lowest 56 atoms held, in a cell of 2.03 nm² by 27.5 Å, with a dipole correction. Its k-mesh is 2×2 shifted for structures and 2×2 shifted for energies, which are extrapolated from a Gaussian smearing of 0.2 eV. Each energy had a search for lower electronic states. rev-vdW-DF2's also tested for a magnet, and the other methods have spin only where it found one. In a bond or a structure the slab's atoms are marked (s) and the layer's (l), and z is from the slab's highest atom under the layer alone. Atoms count as bonded within 1.22 times the sum of their covalent radii plus 0.1 Å, and hollows of different stacking aren't told apart. Wavenumbers are with the slab held still, so by the reduced mass the stretch of a bond to one of its atoms is too low, by up to about half where that atom is much the lighter. The layer is held still too, so the stretch of a heavy atom's bond to one of its light atoms can be several times too low. The layer's copies are spectators, and whatever the equation names is added to them. Every structure has that same count, which stay whole on the slab but are arranged anew, and its energy is taken against the layer alone, as its own search arranged it, which needn't be the lowest way. What is added can squeeze the spectators into the rest of a small cell, which can cost more than on a wide face at this coverage. Only a metal atom that is added, bare or in a complex, may bond to spectators, and not if one of its ligands is their like. Any other bond to one counts as another species, and so as another step. Whether such a layer would form, or last at a process's temperature, isn't tested here.", "the_layer_alone_in_rev-vdW-DF2": {"copies_by_their_bonds": {"C to 1 Al; O to 1 Al and 1 Sc (×2)": 3, "C to 1 Al; O to 1 Al and 1 Sc; O to 2 Al and 1 Sc": 1, "O to 1 Al and 1 Sc; O to 1 Sc": 1}}, "known_errors": ["Against 9 binding energies of H, O and small molecules on Ru, Rh and Ir, derived from measurements, the mean absolute error was 0.33 eV (29% of the mean size) in rev-vdW-DF2, 0.49 (43%) in r²SCAN+rVV10, 0.33 (29%) in optB88-vdW and 0.29 (25%) in RPBE. In rev-vdW-DF2, all of them were too strong. RPBE's error is mostly that of NH₃ and two alkanes, which it binds too weakly or not at all. In rev-vdW-DF2, 7 differences between them of over 0.2 eV (0.61 on average) were 25% off, and 100% had the right sign. So rev-vdW-DF2 missed our pass mark (0.2 eV and 25%, with differences under 50% off and 85% right in sign). Trends between faces are barely tested. No measured case had a halogen, a precursor or a large ligand, or was on Mo or a compound.", "In all 26 whole reactions that were checked against tabulated enthalpies (of metal halides, carbonyls and RuO₄), all four methods put the way from the gaseous precursor to the film too far uphill, by a mean 1.6 to 1.9 eV a molecule (47% to 57% of the mean size). Their spread doesn't show this error, and how it's shared among the steps is unknown.", "That check is of clean faces. Among spectators only two values were checked, water's binding among O on Ru and CO's barrier to burning among O on Rh (with 0.44 of a layer, against the measured 0.5), and the mean absolute error was 0.18 eV (20% of the mean size) in rev-vdW-DF2, 0.33 (37%) in r²SCAN+rVV10, 0.18 (21%) in optB88-vdW and 0.27 (30%) in RPBE. These are too few for a pass.", "A lower arrangement may exist. A fragment that is no step's reactant has seldom had such a start.", "Of 161 random states and tops on covered faces, a search twice as long from another seed found one lower by over 0.1 eV for 29 (18%), by 1.12 eV at most, and only a higher one for 25. It found one for 1 of the 2 that had none.", "In 14 random cases with no spin in the narrower cells, VASP's r²SCAN+rVV10 gave the saddles' heights over their two ends within 0.008 eV of this program's on average (1.0% of their mean size), and 0.04 eV at worst."], "search": "The learned potential PET-MAD relaxed 56 starts, and then 32 changes to the lowest. The starts brought the free molecule down onto the layer or into a hole in it, or took its poses from the clean face, so a lower form may lie behind a barrier. One more lay on top of the layer, with its bonds held until DFT took over. Some were set aside, as it broke up (12 starts). Another learned potential relaxed the lowest again. DFT relaxed 5 of the proposed structures.", "reaction": "AlH3(N(CH3)3)(g) → AlH3(N(CH3)3)*", "its_energy_eV": {"covered": {"rev-vdW-DF2": -0.92, "r²SCAN+rVV10": -0.89, "optB88-vdW": -0.95, "RPBE": 0.58, "range": "1.53 eV, 183% of their mean size (0.06 eV without RPBE)", "signs": "differ, but only by RPBE's"}, "clean": {"rev-vdW-DF2": -1.5, "r²SCAN+rVV10": -1.63, "optB88-vdW": -1.5, "RPBE": -0.69}}, "rise_from_the_clean_face_eV": {"rev-vdW-DF2": 0.58, "r²SCAN+rVV10": 0.74, "optB88-vdW": 0.54, "RPBE": 1.27, "range": "0.73 eV, 93% of their mean size (0.20 eV without RPBE)", "signs": "agree"}, "entrance": "PET-MAD pressed the molecule through the layer onto the slab and lifted it off in several ways, and DFT relaxed only the highest point of the lowest one or two, with the height of its centre held and springs that keep its bonds from stretching far, which can raise it. A point whose layer then moved by over 0.8 Å is passed over, so the easiest way in may be lower. It lay 2.8 Å from the slab, and at -0.27 eV against the free molecule in rev-vdW-DF2. So no clear barrier over the gas was seen, but the potential may hide one further in. The layer moved by up to 0.7 Å in that relaxation, so a point further in may lie higher.", "in_rev-vdW-DF2": {"bonded": "Al to 2 Al and 1 Sc; H to 1 Sc; H to 1 Al (×2)", "bonded_on_the_clean_face": "Al to 2 Al and 1 Sc; H to 1 Sc; H to 1 Al", "bonds_to_the_slab_Å": {"Al1–Al(s)": [2.62, 2.67], "Al1–Sc(s)": [2.83], "H15–Sc(s)": [2.15], "H16–Al(s)": [1.98], "H17–Al(s)": [1.87]}, "own_bonds_Å": {"Al1–N6": 2.07, "C2–N6": 1.49, "N6–C7": 1.48, "N6–C11": 1.48, "Al1–H15": 1.67, "Al1–H16": 1.69, "Al1–H17": 1.72}, "bader_charge_e": -0.55, "bader_charges_e": {"Al1": 1.88, "C2": 0.28, "N6": -1.12, "C7": 0.28, "C11": 0.28}, "work_function_eV": {"the_layer_alone": 3.25, "with_it": 2.6}, "wavenumbers_cm-1": "69 75 93 109 135 156 228 243 272 280 297 327 407 420 429 465 495 577 755 798 918 982 985 1025 1033 1082 1084 1214 1228 1229 1311 1389 1391 1419 1425 1432 1435 1436 1450 1455 1462 1499 2922 2924 2928 3011 3012 3028 3038 3051 3067", "to_the_nearest_spectators_Å": ["H12–H(l) 2.15", "H16–H(l) 2.31", "H15–H(l) 2.46"], "structure_Å": "Al1 0.00 0.00 1.80; C2 0.03 -1.67 4.19; H3 0.98 -2.05 3.78; H4 0.02 -1.81 5.29; H5 -0.79 -2.24 3.73; N6 -0.10 -0.23 3.86; C7 1.01 0.54 4.47; H8 1.97 0.15 4.10; H9 0.91 1.60 4.20; H10 0.97 0.44 5.57; C11 -1.40 0.29 4.37; H12 -2.22 -0.24 3.89; H13 -1.46 0.15 5.46; H14 -1.47 1.36 4.13; H15 -0.45 1.61 1.76; H16 1.60 -0.53 1.68; H17 -0.81 -1.48 1.50; Sc(s) -0.54 1.70 -0.39; Al(s) -1.13 -1.08 -0.30; Al(s) 1.71 -0.09 -0.25; H(l) -3.08 -1.97 2.94; H(l) 3.22 -1.58 2.94; H(l) 0.78 3.55 2.64"}, "notes": ["Some of the clean face's values are from a cell of another width."], "doubts": ["Some of these results are doubtful; see the notes after them."], "notes_on_the_results": {"doubts": ["On PET-MAD 12 of 56 starts of AlH3(N(CH3)3)* broke up, so it may split where it reaches the slab, as most of those starts put it in a ready hole in the layer. Its state is only the lowest that stayed whole.", "In rev-vdW-DF2 2 of 5 starts of AlH3(N(CH3)3)* on the clean face didn't stay as they were. The lowest of those became AlH2(N(CH3)3)* + H*, 0.21 eV below the given state, which may be short-lived.", "On PET-MAD 14 of 112 starts of AlH3(N(CH3)3)* on the clean face broke up, so it may split as it lands. Its state is only the lowest that stayed whole."]}, "run_times": ["a search for a fragment's layers with the learned potential PET-MAD (252 atoms): 11,792 s on 16 vCPUs (AMD EPYC).", "anneals by molecular dynamics, and relaxations with a learned potential, and not DFT (182 atoms): 120 s on one shared H100.", "relaxations with a learned potential, and not DFT, 2 runs (182 to 199 atoms): 3 to 5 s each on one shared H100.", "rev-vdW-DF2 relaxation of a slab in our DFT code, 9 runs (182 to 199 atoms): 227 to 979 s each on 16 vCPUs (AMD EPYC, Intel Xeon).", "rev-vdW-DF2 single point on a slab in our DFT code, with a search for lower electronic states, 6 runs (182 to 199 atoms): 51 to 448 s each on 16 vCPUs (AMD EPYC, Intel Xeon).", "a search for a fragment's poses with the learned potential PET-MAD (129 atoms): 1,600 s on 16 vCPUs (AMD EPYC).", "a search for a fragment's poses among spectators with the learned potential PET-MAD (199 atoms): 3,754 s on 16 vCPUs (Intel Xeon).", "r²SCAN+rVV10 single point on a slab in our DFT code, with a search for lower electronic states, 4 runs (182 to 199 atoms): 183 to 247 s each on 16 vCPUs (AMD EPYC, Intel Xeon).", "optB88-vdW single point on a slab in our DFT code, with a search for lower electronic states, 4 runs (182 to 199 atoms): 70 to 200 s each on 16 vCPUs (AMD EPYC, Intel Xeon).", "RPBE single point on a slab in our DFT code, with a search for lower electronic states, 4 runs (182 to 199 atoms): 38 to 138 s each on 16 vCPUs (AMD EPYC, Intel Xeon).", "rev-vdW-DF2 force constants of an adsorbate by finite differences in our DFT code, 3 runs (199 atoms): 1,127 to 2,057 s each on 16 vCPUs (AMD EPYC, Intel Xeon).", "rev-vdW-DF2 relaxation with a molecule's height held in our DFT code, with the learned potential PET-MAD choosing the steps, 2 runs (199 atoms): 423 to 567 s each on 16 vCPUs (AMD EPYC, Intel Xeon)."]}